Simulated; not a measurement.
{"material": "amorphous Si₅₃Na₂₆Zr₁₂Ti₉ oxide", "nominal_atomic_percent": {"Na": 9.96, "O": 61.69, "Si": 20.31, "Ti": 3.45, "Zr": 4.6}, "how_its_cells_were_made": "The learned potential PET-MAD-S 1.6 cooled 6 melts of about 100 atoms (starting temperature 4000 to 4300 K) at 88 to 95 K/ps, with its pressure corrected to DFT's, to 45% of their starting temperature, and then to 300 K in a few ps. VASP, in r²SCAN+rVV10 without spin, then relaxed each glass's atoms and volume at 0 K. Springs kept the hot anions from pairing. So fast a quench leaves more disorder than a real glass has, and the composition may really crystallise or unmix.", "cell": "Number 2 of 6. One cell's values scatter about the glass's.", "atoms_in_the_cell": {"Na": 10, "O": 61, "Si": 20, "Ti": 4, "Zr": 4}, "structure": {"method": "A learned potential's quench, last relaxed in r²SCAN+rVV10 by our DFT code.", "cubic_cell_side_angstrom": 11.067, "positions_angstrom": {"Na": [[2.65, 6.2, 10.28], [8.83, 3.93, 3.49], [6.85, 7.88, 6.08], [10.03, 5.56, 0.11], [2.7, 8.92, 5.71], [7.24, 9.18, 9.33], [3.7, 0.86, 0.11], [4.82, 5.49, 7.03], [8.53, 5.92, 8.48], [0.04, 7.85, 7.74]], "O": [[9.63, 0.03, 1.95], [6.51, 7.11, 8.26], [4.58, 7.76, 5.37], [5.23, 7.11, 2.73], [2.16, 2.8, 2.33], [4.73, 9.91, 2.53], [0.85, 3.83, 0.35], [4.06, 7.7, 9.19], [2.53, 5.37, 1.46], [2.01, 7.91, 0.74], [3.14, 10.85, 4.28], [4.28, 10.23, 8.23], [2.47, 8.55, 3.33], [0.35, 5.56, 6.71], [6.68, 10.92, 7.93], [9.83, 9.61, 8.8], [8.96, 6.33, 3.91], [5.0, 5.23, 9.43], [0.56, 2.99, 7.14], [1.03, 1.97, 9.41], [6.65, 9.81, 4.61], [3.39, 3.26, 0.02], [10.29, 7.37, 9.93], [5.02, 1.66, 9.19], [5.57, 2.09, 1.15], [2.06, 8.72, 7.84], [6.0, 7.34, 10.85], [1.42, 1.86, 4.64], [6.47, 3.46, 3.41], [0.12, 0.35, 7.44], [8.17, 6.42, 1.48], [8.11, 1.95, 5.73], [10.15, 3.97, 9.53], [8.88, 10.45, 6.55], [10.77, 6.55, 1.96], [4.19, 3.04, 4.67], [5.1, 0.96, 6.45], [5.4, 5.45, 4.69], [2.34, 10.46, 1.59], [8.09, 3.53, 8.02], [2.83, 9.84, 10.22], [10.61, 2.35, 2.69], [2.61, 4.66, 6.52], [2.55, 1.3, 7.26], [5.74, 4.85, 0.95], [7.37, 3.2, 10.48], [0.3, 9.71, 10.99], [1.52, 4.56, 9.0], [9.0, 1.04, 8.7], [7.18, 10.02, 1.95], [0.58, 6.84, 4.59], [9.3, 8.62, 2.61], [8.94, 4.44, 5.72], [0.74, 4.29, 3.97], [8.12, 2.16, 2.13], [6.35, 3.73, 6.12], [8.82, 9.32, 0.08], [9.77, 1.98, 0.11], [6.19, 0.9, 3.44], [3.03, 6.07, 3.96], [9.15, 7.16, 6.61]], "Si": [[6.52, 2.15, 2.41], [8.75, 9.78, 1.64], [2.33, 3.82, 1.08], [1.27, 4.42, 7.41], [5.57, 3.86, 4.69], [9.58, 1.62, 1.63], [3.15, 9.95, 2.94], [5.18, 0.51, 8.06], [10.15, 8.91, 10.24], [0.95, 2.75, 3.42], [9.69, 10.93, 7.86], [0.58, 3.47, 9.88], [3.26, 9.1, 8.79], [1.07, 1.58, 7.8], [9.3, 7.0, 2.5], [4.56, 6.75, 4.17], [6.16, 10.34, 3.16], [5.45, 6.82, 9.4], [1.84, 9.46, 0.36], [7.93, 3.39, 6.44]], "Ti": [[6.27, 6.43, 1.35], [9.85, 6.08, 5.53], [1.65, 5.46, 5.04], [8.79, 2.64, 9.59]], "Zr": [[5.37, 3.41, 10.51], [3.26, 1.44, 5.39], [1.63, 6.91, 2.45], [7.16, 0.22, 5.97]]}}, "density": {"method": "The volume that VASP's r²SCAN+rVV10 gave after the learned potential's quench.", "known_error": "It was 4% from the measured density (root mean square) in 45 oxide glasses and dense films.", "g_per_cm3": 2.85}, "thermal_conductivity": {"method": "Calculated by the harmonic theory of Allen and Feldman, in r²SCAN+rVV10 without spin, by our plane-wave PAW DFT code. That relaxed the cell's atoms again at its volume, to 0.003 eV/Å, and found its force constants by perturbation theory, at 500 eV and Γ. They were interpolated to 4×4×4 wavevectors, with the long-ranged forces of the Born charges. A mode's diffusivity sums its couplings to the others by the heat flux, and we gave that sum's delta function a Gaussian's standard deviation of 1.3 meV, which is four spacings of the lower half of the modes. The modes have Bose–Einstein statistics, and the structure is frozen at every temperature. Anharmonicity, the long free paths of sound waves, any electrons' heat and a film's interfaces are left out.", "known_error": "It usually reads low, and it failed its check on films. For about 55 bulk oxide glasses at room temperature, it gave a median 0.8 of the measured value, and 0.65 to 1.1 for eight in ten. About a quarter of those were measured as diffusivities, which we multiplied by our own heat capacities. For 19 oxide and nitride films the median was 0.8 too, but that range was 0.5 to 1.6, and it predicted the changes between one laboratory's films no better than assuming none. In–Zn and In–Ga–Zn oxides read 0.45 to 0.75, and no oxide of Hf or Zr could be checked. Other temperatures are nearly unchecked, and the cold values can be much lower still, as Si₃N₄'s was at 100 K.", "at_300_k_w_per_m_k": 0.798, "along_x_y_and_z_at_300_k_w_per_m_k": [0.792, 0.732, 0.869], "by_temperature_w_per_m_k": {"100 K": 0.451, "150 K": 0.594, "200 K": 0.686, "250 K": 0.75, "300 K": 0.798, "400 K": 0.862, "500 K": 0.903, "600 K": 0.929}}, "dielectric_response": {"method": "Perturbation theory in r²SCAN+rVV10 by our DFT code, on a shifted 2×2×2 mesh, with the ions' part from the harmonic modes at Γ. One soft mode can dominate that part in a cell.", "known_error": "These weren't themselves checked against measurements. In 356 oxide cells both constants were a median 2% above those of a method in VASP, whose static constant erred by about 25% against measured oxides. That one was 1.6 to 1.8 times too high for five of nine films with much La or Zr, and only 0.4 to 0.6 of the four highest measured constants, those of Nb₂O₅, SrTa₂O₆, LaLuO₃ and a bismuth borate.", "electronic_dielectric_constant": 2.69, "static_dielectric_constant": 7.44, "mean_born_charges_e": {"Na": 1.11, "O": -1.83, "Si": 3.35, "Ti": 3.73, "Zr": 4.61}}, "run_times": ["r²SCAN+rVV10 relaxation, perturbation theory with a field and Allen–Feldman sums in our DFT code (99 atoms): 364 s on 16 vCPUs (AMD EPYC)."]}